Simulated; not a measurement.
{"formula": "Mg2Cd2TeSe3", "space_group": "C2", "property": "large polarons", "method": {"name": "r²SCAN+rVV10, by Fröhlich's model and Feynman's solution of it, from the band masses, the Born charges and the vibrations at Γ, with the response to a field in r²SCAN", "program": "dft", "known_error": "In our tests on six simple semiconductors and halides, the electrons' coupling lay within 20% of the value that follows from measurements in five (listed by Devreese, arXiv:cond-mat/0004497) and was half of it in CuCl (whose measured phonon we took from memory), and holes, edges of d or f bands and compounds of Pb, Bi or Po weren't tested."}, "notes": ["Spin–orbit coupling is left out. Where an edge is made of the levels of Te or Se, other than s levels, it can change that carrier's mass severalfold, and the other values change with the mass.", "Masses are in electron masses, at the polar phonons' energy from each band edge, and α is the Fröhlich coupling. The model leaves out short-range forces, which can trap a carrier whatever its α.", "The remaining notes are on the crystal's structure and ground state.", "The gap in r²SCAN+rVV10 is typically 20 to 30% too narrow, by our tests.", "With spin–orbit coupling a gap in r²SCAN+rVV10 is usually too narrow, so it needn't be nearer the real one than the gap without."], "structure": {"cell": {"a": 13.672, "b": 6.128, "c": 6.129, "beta": 116.44}, "sites": [["Mg", "4c", 0.132, 0, 0.3975], ["Cd", "4c", 0.128, 0.4753, 0.8691], ["Te", "2a", 0, 0.7496, 0], ["Se", "2b", 0, 0.2245, 0.5], ["Se", "4c", 0.25, 0.2359, 0.2595]], "relaxed_in": "r²SCAN+rVV10", "starting_structure": "a calculated one from the Open Quantum Materials Database"}, "values": {"electron_frohlich_coupling": 0.587, "electron_polaron_binding_meV": 17, "electron_polaron_mass_m_e": 0.19, "hole_frohlich_coupling": 1.25, "hole_polaron_binding_meV": 36, "hole_polaron_mass_m_e": 0.91, "mean_longitudinal_polar_phonon_meV": 29}, "ground_state": {"method": "r²SCAN+rVV10", "program": "dft", "energy_above_hull_meV_per_atom": 49, "magnetic_order": "none"}, "notes_on_the_results": {"notes": ["ε∞ is 5.41 and ε₀ is 8.27, and 1/ε∞ − 1/ε₀, as a mean over directions, is 0.0638. The longitudinal polar modes that screen most lie between 19 and 38 meV.", "Electrons, at Γ: the conductivity mass is 0.17, and α uses ⟨√m⟩² = 0.17. Summed over the polar modes, α is 0.59, and with a mean phonon of 29 meV the length √(ħ/2mω) is 28.0 Å. The polaron is bound by 16.9 meV, and its mass is 0.19.", "Holes, at Γ: the conductivity mass is 0.67, and α uses ⟨√m⟩² = 0.77. Summed over the polar modes, α is 1.25, and with a mean phonon of 28 meV the length √(ħ/2mω) is 13.2 Å. The polaron is bound by 36.2 meV, and its mass is 0.91. With the band's anisotropy, the coupling adds to the polaron's mass, to first order, as α = 1.64 would in a round band. By direction and band, the masses run from about 0.16 to 3.7 or more, so one mass stands for them only roughly.", "Each band within 0.12 eV of an edge is calculated out to 0.4 Å⁻¹ from it, and interpolated smoothly between the calculated directions. The conductivity mass is from the carriers' mean squared speed in those bands, by Boltzmann's weights. Their kT is set to two fifths of the phonons' energy, so that a parabolic band's current would be carried at that energy.", "For the coupling and the range of masses, a band is taken as a parabola in each direction, which understates α and the polaron's mass where it flattens further out. Where it doesn't reach the phonons' energy, the parabola is fitted where it comes nearest to that, and is rough. In the coupling, a split-off band counts by its Boltzmann factor at 300 K, or is left out if it's over 0.04 eV away and flat in some direction. A polaron's mass is the conductivity mass times the factor that Feynman's whole solution gives for the ellipsoid that best fits its band."]}, "run_times": {"this_property": ["r²SCAN+rVV10 finite-difference Γ-point phonons with their ground state (8 atoms, 72 k-points): 73 s on 16 vCPUs (AMD EPYC).", "r²SCAN DFPT permittivity and Born charges with their ground state (8 atoms, 72 k-points, 7×7×7 k-mesh for the density and further k-points of its own for the field's response): 96 s on 16 vCPUs (Intel Xeon).", "r²SCAN+rVV10 single point with band energies (8 atoms, 36 k-points, bands at 105 k-points): 13 s on 16 vCPUs (AMD EPYC).", "Together these used 49 vCPU-minutes."]}}